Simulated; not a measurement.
{"material": "amorphous Si₃₇Te₆₃", "nominal_atomic_percent": {"Si": 37.0, "Te": 63.0}, "how_its_cells_were_made": "A learned potential (a NEP) cooled 6 melts of about 100 atoms (starting temperature 1200 K) at 0.7 K/ps, under 0.3 GPa, and another, PET-MAD, annealed them. VASP, in r²SCAN+rVV10 without spin, then relaxed each glass's atoms and volume at 0 K. The melts were cooled under a load, which was chosen to bring six trial glasses near their measured densities. So fast a quench leaves more disorder than a real glass has, and the composition may really crystallise or unmix.", "cell": "Number 3 of 6. One cell's values scatter about the glass's.", "atoms_in_the_cell": {"Si": 37, "Te": 63}, "structure": {"method": "A learned potential's quench, last relaxed in r²SCAN+rVV10 by our DFT code.", "cubic_cell_side_angstrom": 15.15, "positions_angstrom": {"Si": [[8.78, 10.23, 5.84], [3.2, 12.13, 3.0], [13.05, 11.88, 0.33], [3.04, 10.92, 4.97], [12.53, 15.12, 9.53], [4.6, 3.02, 12.01], [6.84, 0.24, 10.46], [8.87, 0.9, 9.4], [3.56, 1.35, 8.83], [10.51, 13.67, 2.57], [5.43, 2.07, 10.04], [4.38, 10.82, 1.43], [10.52, 11.36, 3.34], [10.07, 4.15, 7.54], [7.21, 10.35, 12.92], [2.47, 4.16, 2.26], [8.34, 2.58, 7.87], [12.15, 2.24, 9.67], [1.45, 2.93, 6.41], [11.82, 3.72, 1.99], [2.53, 4.44, 13.71], [3.54, 11.22, 14.46], [14.29, 10.3, 9.18], [12.64, 5.73, 10.04], [13.02, 11.99, 11.5], [4.9, 10.2, 6.21], [7.66, 9.23, 9.44], [0.23, 12.25, 0.34], [9.94, 3.47, 3.47], [14.79, 8.15, 10.06], [3.75, 7.68, 3.85], [0.26, 4.66, 1.55], [12.0, 6.04, 1.99], [3.1, 5.39, 4.12], [3.34, 2.23, 5.23], [9.6, 1.26, 4.19], [9.28, 4.73, 0.07]], "Te": [[14.59, 10.84, 6.71], [0.79, 12.88, 2.71], [8.63, 12.3, 12.04], [0.2, 5.28, 14.23], [14.96, 1.0, 6.07], [13.62, 3.65, 11.1], [0.73, 14.11, 13.87], [6.37, 2.53, 13.89], [6.51, 12.19, 1.5], [8.81, 9.47, 3.45], [1.76, 12.34, 6.68], [0.28, 12.0, 10.7], [4.72, 10.13, 12.46], [6.56, 4.03, 8.91], [12.4, 10.52, 13.47], [7.47, 15.14, 12.92], [14.05, 6.57, 8.16], [5.39, 8.17, 9.44], [10.37, 7.03, 0.36], [14.06, 2.72, 2.53], [14.36, 6.97, 2.19], [1.7, 8.82, 4.75], [6.86, 11.86, 6.2], [12.25, 3.02, 7.21], [4.09, 4.84, 0.48], [7.69, 4.95, 13.28], [2.02, 3.34, 8.81], [10.85, 11.66, 5.83], [10.43, 14.43, 8.23], [9.16, 8.38, 7.53], [7.9, 4.1, 2.1], [2.95, 14.67, 10.42], [8.53, 8.5, 11.69], [3.73, 10.15, 8.44], [12.98, 7.48, 11.77], [1.86, 8.15, 11.06], [14.81, 14.66, 8.51], [7.67, 1.23, 5.81], [4.99, 4.14, 5.18], [2.62, 1.68, 2.85], [12.24, 6.54, 4.42], [4.51, 8.29, 1.51], [5.7, 7.92, 5.48], [10.08, 2.21, 11.14], [3.77, 5.44, 11.75], [12.3, 14.36, 11.94], [10.14, 5.71, 9.55], [7.93, 10.05, 0.1], [11.84, 10.85, 9.59], [11.74, 15.07, 4.34], [4.14, 0.25, 6.58], [2.52, 2.01, 12.98], [0.93, 5.22, 5.45], [4.85, 13.92, 3.42], [9.56, 5.35, 5.29], [1.22, 10.18, 14.45], [8.47, 15.15, 2.3], [12.6, 10.37, 2.3], [5.39, 13.41, 9.74], [8.04, 11.79, 9.27], [11.63, 13.96, 0.36], [3.41, 13.77, 14.45], [11.04, 2.96, 14.88]]}}, "density": {"method": "The volume that VASP's r²SCAN+rVV10 gave after the learned potential's quench.", "known_error": "It was about 4% under the measured density in 32 chalcogenide glasses and films.", "g_per_cm3": 4.33}, "thermal_conductivity": {"method": "Calculated by the harmonic theory of Allen and Feldman, in r²SCAN+rVV10 without spin, by our plane-wave PAW DFT code. That relaxed the cell's atoms again at its volume, to 0.003 eV/Å, and found its force constants by perturbation theory, at 300 eV and Γ. They were interpolated to 4×4×4 wavevectors, with the long-ranged forces of the Born charges. A mode's diffusivity sums its couplings to the others by the heat flux, and we gave that sum's delta function a Gaussian's standard deviation of 0.36 meV, which is four spacings of the lower half of the modes. The modes have Bose–Einstein statistics, and the structure is frozen at every temperature. Anharmonicity, the long free paths of sound waves, any electrons' heat and a film's interfaces are left out.", "known_error": "It usually reads low, and it failed its check on changes. For about 35 chalcogenide glasses and films at room temperature, it gave a median of about 0.75 of the measured value, and 0.6 to 1.15 for eight in ten. Most bulk selenides read about 0.7, as did Ge₂Sb₂Te₅, the best-measured film, while one laboratory's films and two Te-rich glasses mostly read high. It followed the changes among bulk Ge–Ga–Se glasses, but among like tellurides it did worse than assuming none. Other temperatures are unchecked, and many such glasses soften or crystallise below 600 K.", "at_300_k_w_per_m_k": 0.119, "along_x_y_and_z_at_300_k_w_per_m_k": [0.115, 0.107, 0.134], "by_temperature_w_per_m_k": {"100 K": 0.107, "150 K": 0.113, "200 K": 0.116, "250 K": 0.118, "300 K": 0.119, "400 K": 0.12, "500 K": 0.121, "600 K": 0.121}}, "dielectric_response": {"method": "Perturbation theory in r²SCAN+rVV10 by our DFT code, on one shifted k-point, with the ions' part from the harmonic modes at Γ. One soft mode can dominate that part in a cell.", "known_error": "These weren't checked against measurements, and defect levels in a quenched cell's gap can inflate them. In 99 chalcogenide cells the electronic constant was a median 6% above that of a method in VASP, and the static one 9%. In this cell, the program warned that the k-points may be too few for this response.", "electronic_dielectric_constant": 9.09, "static_dielectric_constant": 13.0, "mean_born_charges_e": {"Si": 1.43, "Te": -0.84}}, "run_times": ["r²SCAN+rVV10 relaxation, perturbation theory with a field and Allen–Feldman sums in our DFT code (100 atoms): 942 s on 16 vCPUs (AMD EPYC)."]}